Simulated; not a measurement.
{"formula": "SrNiSi", "space_group": "P2_1/c", "property": "orbital make-up of the electronic states", "method": {"name": "r²SCAN, with Löwdin's projections of the states", "program": "our DFT code", "known_error": "In our tests on 61 crystals, our DFT code and VASP agreed within 0.05 eV on a centre and 1 point on a share nine times in ten, but another choice of orbitals often changes a share by 10 to 60% of itself, and typically moves a centre by 0.1 eV, or by 0.3 for an early metal's d and 0.7 for a metal's p."}, "notes": ["Our DFT code projects the states on free atoms' orbitals, made orthogonal by Löwdin's method, and our own script averages over energy, so counts and shares are approximate.", "A shell's centre is the mean energy of the middle 80% of its filled states, over all its element's atoms, and its marks are the means around their 10% and 90% points. Its count includes its share of the bonds, so a formally empty shell has one too.", "Energies are from the Fermi level, and states are counted down to −12 eV, or −17 for Si 3p. A shell may have gaps between its marks, so its centre is a mean and needn't be a level. Weight in a distant band can pull a mark far out, and the centre too.", "Densities of states are of both spins, and are converged to about 5%, except beside narrow peaks and in dips. Those at the Fermi level are averaged over about 0.1 eV, so beside a steep edge they take in its tail.", "The rest of the states lies in shells that aren't named, such as most elements' outer s, or in no orbital, as between the atoms. Most metals' empty p shells aren't projected on, so their neighbours' counts and shares take in part of that weight.", "The empty d shell of Sr is projected on for the shares, and not for the counts.", "The d shell of Sr is wide enough to take in part of the neighbours' states, so its weight at the Fermi level can be too high."], "structure": {"cell": {"a": 6.28, "b": 6.361, "c": 7.441, "beta": 120.48}, "sites": [["Sr", "4e", 0.1873, 0.1336, 0.3843], ["Ni", "4e", 0.3933, 0.6007, 0.3297], ["Si", "4e", 0.3231, 0.6543, 0.5941]], "relaxed_in": "r²SCAN", "starting_structure": "a calculated one from the Alexandria database"}, "values": {"filled_shells": {"Ni 3d": {"electrons_per_atom": 9.0, "centre_eV": -2.14, "lower_mark_eV": -3.4, "upper_mark_eV": -1.2}, "Si 3p": {"electrons_per_atom": 3.5, "centre_eV": -2.56, "lower_mark_eV": -4.3, "upper_mark_eV": -0.6}}, "states_at_the_fermi_level_per_eV_per_atom": 0.38, "mean_states_per_eV_per_atom_in_ranges_from_the_fermi_level": {"−1.5 to 0 eV": 0.59, "−0.3 to 0 eV": 0.51, "0 to 0.3 eV": 0.36, "0 to 1.5 eV": 0.44}, "shares_at_the_fermi_level_percent": {"Si 3p": 33, "Ni 3d": 32, "Sr 4d": 24, "the rest": 11}, "states_at_the_fermi_level_per_eV_per_atom_of_its_element": {"Sr 4d": 0.27, "Ni 3d": 0.36, "Si 3p": 0.38}}, "ground_state": {"method": "r²SCAN", "program": "our DFT code", "energy_above_hull_meV_per_atom": 0, "magnetic_order": "none"}, "notes_on_the_results": {"notes": ["Within 1.5 eV of the Fermi level the density of states, per eV and atom and averaged over about 0.1 eV, is highest (0.97) at the lower end of that range. Within 1.5 eV of the Fermi level it is lowest (0.35) at +0.10 eV."]}, "run_times": {"this_property": ["Our DFT code, r²SCAN single point with density of states, 2 runs (12 atoms, 6×6×6 k-mesh, 1,210-point k-mesh for the density of states): 44 to 50 s each on 16 vCPUs (AMD EPYC).", "Of these, the runs added for the analysis of the shells (methods run: r²SCAN) used 12 vCPU-minutes.", "Of these, the runs added for the analysis of the Fermi level (methods run: r²SCAN) used 13 vCPU-minutes.", "A calculation may also rest on runs that weren't added for it."]}}